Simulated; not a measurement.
{"formula": "Cs3RbTl2F9", "space_group": "P-3m1", "property": "optical response and colour of a metal", "method": {"name": "r²SCAN", "program": "dft", "known_error": "In our tests on 21 metals, its reflectance near 633 nm missed the measured one by 4 percentage points in the median, but by 19 to 28 in copper, TiN and AuAl₂, and in an earlier test by 38 in VN."}, "notes": ["The spectrum is that of independent particles, without local fields or spin–orbit coupling. The free electrons' damping isn't calculated, but taken as 0.1 eV. The transitions between bands are smeared by 0.1 eV, and their lifetimes, which would smooth peaks and dips, are left out.", "A reflectance is a flat surface's at normal incidence, and the colour is that of its mirror reflection in daylight. They and ε are means over polarisations. The film is free-standing and has that mean ε, and the sunlight is AM1.5G. The sphere is far smaller than the wavelength, and a value for a range is a mean over photon energy. The dip is the lowest clear local minimum from 390 to 750 nm, and its place is only rough.", "The lowest plasmon is taken as the first energy at which ε₁ rises through zero with an ε₂ under 2, or under 5 if that zero is sharp. The strongest peak of energy loss can lie far higher."], "caution": "The crystal's structure or ground state is in some doubt; see the notes after the results.", "values": {"unscreened_plasma_energy_of_free_electrons_eV": 1.63, "least_unscreened_plasma_energy_over_polarisations_eV": 0.12, "polarisation_of_plasmon_and_onset": "across c", "lowest_plasmon_eV": 1.15, "interband_onset_eV": 4.73, "width_of_clear_window_above_plasmon_eV": 3.57, "reflectance_percent": {"450 nm": 3, "550 nm": 4, "633 nm": 4, "650 nm": 4}, "permittivity_at_633_nm": {"ε1": 1.8, "ε2": 0.74}, "dip_in_reflectance": {"wavelength_nm": 500, "reflectance_percent": 2}, "interband_ε2": {"0.5 eV": 0.0, "0.75 eV": 0.0, "1 eV": 0.15, "1.25 eV": 1.1, "1.5 eV": 0.88, "2 eV": 0.71, "3 eV": 0.0, "5 eV": 1.6}, "colour_CIELAB": {"L*": 23, "a*": 5, "b*": 3, "C*": 6}, "sunlight_absorbed_by_an_opaque_piece_percent": 85, "daylight_through_a_10_nm_film_percent": 94, "width_of_hyperbolic_range_eV": 0.73, "absorption_of_a_small_sphere_in_water_um2_per_um3": {"400 to 700 nm": 2.4, "700 to 1350 nm": 5.4}, "mean_interband_ε2_from_800_to_2500_nm": 0.45}, "structure": {"cell": {"a": 6.722, "c": 8.262}, "sites": [["Cs", "1a", 0, 0, 0], ["Cs", "2d", "1/3", "2/3", 0.347], ["Rb", "1b", 0, 0, 0.5], ["Tl", "2d", "1/3", "2/3", 0.8493], ["F", "3e", 0.5, 0, 0], ["F", "6i", 0.1808, 0.8192, 0.6918]], "relaxed_in": "r²SCAN", "starting_structure": "a calculated one from the Alexandria database"}, "ground_state": {"method": "r²SCAN", "program": "dft", "energy_above_hull_meV_per_atom": 66, "magnetic_order": "none"}, "notes_on_the_results": {"notes": ["The free electrons' plasma energy is 1.63 eV (2.0 across c and 0.1 along c). The plasmon is given for light polarised across c, where the crystal conducts best. With the transitions between bands, the lowest plasmon lies at 1.15 eV, where that polarisation's ε₁ rises through zero and ε₂, with the free electrons' part, is 0.86. By axis, the lowest plasmons are: 1.15 eV across c and none under 8 eV along c.", "Up to 8 eV, the mean ε₂ of the transitions between bands has local peaks of 1.1 at 1.3 eV, 1.6 at 5.0 eV and 1.3 at 5.9 eV. For light polarised across c, the ε₂ of the transitions between bands first reaches 1 at 4.73 eV. It stays under 1 from the plasmon up to 4.73 eV, which is a clear window of 3.57 eV.", "At 633 nm, by axis, ε is 1.4 + 0.08i across c and 2.4 + 2.1i along c. Depending on the polarisation, it reflects 1% across c and 11% along c, a contrast of 10 points.", "Between 0.5 and 5 eV, a small sphere of it in water absorbs with its most prominent peak at 0.79 eV, where its cross-section for each volume is 70 μm² per μm³ and ε is −3.5 + 0.80i for the polarisation that absorbs most. The sphere's plasmon needs ε₁ near −3.5 and a small ε₂.", "From 0.3 eV, the lowest energy that is looked at, to 1.03 eV the crystal is hyperbolic: ε₁ is negative for one polarisation and positive for another, and in both larger in size than ε₂. The loss matters least at 0.68 eV, where ε is −5.7 + 1.2i across c and 3.8 + 0.00i along c. Its upper end is set by the negative ε₁, and just beyond it ε is −0.55 + 0.58i across c.", "The remaining notes are on the crystal's structure and ground state.", "The ground state's Fermi level lies about 0.9 eV above a gap of about 2.6 eV, with 1 electron between them for every 15 atoms.", "In our runs, under 1% of the halogen-rich crystals that began from a measured structure were metals without moments. So the real crystal may distort, split its valences or take moments, and have a gap, though HSE06 seldom opened one in such a metal's own structure."]}, "run_times": {"this_property": ["r²SCAN single point with independent-particle optics (15 atoms, 243 k-points, 155 bands, k·p interpolation between the k-points): 2.5 min on 4 vCPUs (Intel Xeon)."]}}